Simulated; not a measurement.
{"formula": "Cu2SnO3", "space_group": "Imm2", "property": "surface energy and work function", "of": {"face": "(0 5 1)", "terminations": ["O (out of SnO), with Cu at 0.83 Å beneath it as cut", "Sn (out of SnO), with O at 0.50 Å beneath it as cut"]}, "method": {"name": "r²SCAN on a slab", "program": "dft", "known_error": "In our r²SCAN tests, work functions were 0.2 eV too low on average and up to 0.7 (37 faces of 16 crystals), and five elements' mean surface energies within 21% of measurement; compounds' are untested."}, "notes": ["The surface stress is rough: in our test on one face of a metal, it went from 0.8 to 1.9 N/m with the mesh and the thickness.", "The cut shares one plane's atoms unevenly between the two sides, and a face that ends in a whole plane can have very different values.", "The cut breaks 5.0 Cu–Cu (2.82 Å), 5.0 Sn–O (1.99 Å) and 2.5 Cu–O (1.96 Å) bonds per nm², besides 5.0 Cu–O (2.55 Å) contacts, for the two new faces together.", "The slab's two sides differ, so its energy and stress are their means, and any pair of numbers is in the order of the terminations.", "The slab is bare and stoichiometric. A learned potential (PET-OMat) chose its cut and starting positions, from which r²SCAN relaxed it, with its middle held. A reconstruction may have been missed, and no other thickness was tried.", "The values leave out spin–orbit coupling.", "The remaining notes are on the crystal's structure and ground state.", "r²SCAN puts Cu's and Ag's filled d levels too high, so such a compound's gap is typically 0.8 to 1.5 eV too narrow, and can close."], "caution": "Some of these results are doubtful; see the notes after them.", "values": {"mean_surface_energy_J_per_m2": 0.5, "work_function_eV": [5.4, 4.73], "mean_tensile_surface_stress_averaged_over_directions_N_per_m": 0.4, "outer_atoms_move_out_from_slab_middle_A": [{"O": -0.38}, {"Sn": 0.3}]}, "structure": {"cell": {"a": 3.398, "b": 11.093, "c": 4.128}, "sites": [["Cu", "4d", 0, 0.2908, 0], ["Sn", "2a", 0, 0, 0.0141], ["O", "2b", 0, 0.5, 0.2587], ["O", "4d", 0, 0.1489, 0.2837]], "relaxed_in": "r²SCAN", "starting_structure": "a guess, made by putting other elements into a known structure and scaling its cell", "slab": {"atoms": 36, "thickness_A": 11.7, "surface_cell": {"a": 3.4, "b": 11.84, "gamma": 81.7}}}, "ground_state": {"method": "r²SCAN", "program": "dft", "energy_above_hull_meV_per_atom": 345, "magnetic_order": "none"}, "notes_on_the_results": {"notes": ["Relaxing forms new Cu–O bonds of 1.92 Å in place of severed ones.", "It moves Cu atoms by up to 1.3 Å, so the values are of a face that has rearranged, and may no longer end as it was cut.", "Relaxed in a learned potential, the crystal itself gains a little by distorting, which may have lowered this surface energy by up to 0.03 J/m².", "Another cut of this face gives 0.44 J/m², as the mean of its two sides.", "The remaining notes are on the crystal's structure and ground state.", "The crystal's relaxation moved far from the starting structure.", "Another structure of this formula, one built by analogy in space group P6_322, lies 225 meV per atom below the crystal."]}, "run_times": {"this_property": ["The learned potential PET-OMat, first guess at the structure, which DFT may not use (6 atoms): 13 s on 4 vCPUs (AMD EPYC).", "The learned potential PET-OMat, screening and relaxations of candidate slabs, 4 runs (at most 112 atoms): from 63 s (1 face) to 11 min (14 faces) on 16 vCPUs (AMD EPYC), summing to 23 min.", "r²SCAN relaxation in a fixed cell, 5 runs (cell with vacuum): from 85 s (42 atoms, 36 k-points, 7 steps) to 2.2 min (36 atoms, 44 k-points, 7 steps) on 16 vCPUs (AMD EPYC), summing to 9.2 min.", "r²SCAN single point, 8 runs: from 28 s (6 atoms, 2,583 k-points) to 2.0 min (36 atoms, 80 k-points, cell with vacuum) on 16 vCPUs (AMD EPYC), summing to 9.4 min.", "Together these used 11 vCPU-hours.", "These runs were for 5 cuts of its faces together."]}}